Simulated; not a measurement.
{"formula": "Tl6TeO6", "space_group": "R-3", "property": "large polarons", "method": {"name": "r²SCAN, by Fröhlich's model and Feynman's solution of it, from the band masses, the Born charges and the vibrations at Γ", "program": "dft", "known_error": "In our tests on six simple semiconductors and halides, the electrons' coupling lay within 20% of the value that follows from measurements in five (listed by Devreese, arXiv:cond-mat/0004497) and was half of it in CuCl (whose measured phonon we took from memory), and holes, edges of d or f bands and compounds of Pb, Bi or Po weren't tested."}, "notes": ["Spin–orbit coupling is left out. Where an edge is made of the levels of Tl or Te, other than s levels, it can change that carrier's mass severalfold, and the other values change with the mass.", "Masses are in electron masses, at the polar phonons' energy from each band edge, and α is the Fröhlich coupling. The model leaves out short-range forces, which can trap a carrier whatever its α.", "Here k is in the reciprocal vectors of the cell that is given.", "The remaining notes are on the crystal's structure and ground state.", "The gap in r²SCAN is typically 20 to 30% too narrow, by our tests."], "caution": "The crystal's structure or ground state is in some doubt; see the notes after the results.", "structure": {"cell": {"a": 9.647, "c": 9.426}, "sites": [["Tl", "18f", 0.0507, 0.2364, 0.6707], ["Te", "3a", 0, 0, 0], ["O", "18f", 0.1657, 0.1654, 0.8809]], "relaxed_in": "r²SCAN", "starting_structure": "a calculated one from the Materials Project"}, "values": {"electron_frohlich_coupling": 2.4, "electron_polaron_binding_meV": 78, "electron_polaron_mass_m_e": 1.4, "hole_frohlich_coupling": null, "hole_polaron_binding_meV": null, "hole_polaron_mass_m_e": null, "mean_longitudinal_polar_phonon_meV": 31}, "ground_state": {"method": "r²SCAN", "program": "dft", "energy_above_hull_meV_per_atom": 0, "magnetic_order": "none"}, "notes_on_the_results": {"notes": ["ε∞ is 6.78 and ε₀ is 26.6, and 1/ε∞ − 1/ε₀, as a mean over directions, is 0.110. The longitudinal polar modes that screen most lie between 20 and 71 meV. One mean stands for them only roughly.", "Electrons, at a point near k = (0.42, −0.02, 0.48): the conductivity mass is 0.80, and α uses ⟨√m⟩² = 0.97. Summed over the polar modes, α is 2.40, and with a mean phonon of 31 meV the length √(ħ/2mω) is 11.2 Å. The polaron is bound by 77.7 meV, and its mass is 1.4. With the band's anisotropy, the coupling adds to the polaron's mass, to first order, as α = 2.86 would in a round band. By direction and band, the masses run from about 0.48 to 3.4 or more, so one mass stands for them only roughly.", "Holes, at a point near k = (0.18, 0.1, 0.52): the conductivity mass is 1.7, and α uses ⟨√m⟩² = 1.6. Summed over the polar modes, α is 3.09, and with a mean phonon of 31 meV the length √(ħ/2mω) is 8.7 Å. The polaron is bound by 101 meV, and its mass is 4.0. With the band's anisotropy, the coupling adds to the polaron's mass, to first order, as α = 3.79 would in a round band. By direction and band, the masses run from about 1.1 to 21 or more, so one mass stands for them only roughly. The band is no ellipsoid, and by a rough estimate its warping could change the polaron's mass by over a fifth. None of these numbers for the holes counts as a value, since in some directions their band turns back short of the energy at which its mass is fitted, so that the fitted masses jump from one direction to the next.", "Each band within 0.12 eV of an edge is calculated out to 0.4 Å⁻¹ from it, and interpolated smoothly between the calculated directions. The conductivity mass is from the carriers' mean squared speed in those bands, by Boltzmann's weights. Their kT is set to two fifths of the phonons' energy, so that a parabolic band's current would be carried at that energy.", "For the coupling and the range of masses, a band is taken as a parabola in each direction, which understates α and the polaron's mass where it flattens further out. Where it doesn't reach the phonons' energy, the parabola is fitted where it comes nearest to that, and is rough. In the coupling, a split-off band counts by its Boltzmann factor at 300 K, or is left out if it's over 0.04 eV away and flat in some direction. A polaron's mass is the conductivity mass times the factor that Feynman's whole solution gives for the ellipsoid that best fits its band.", "The remaining notes are on the crystal's structure and ground state.", "The crystal's relaxation moved far from the starting structure."]}, "run_times": {"this_property": ["r²SCAN DFPT Γ-point phonons, permittivity and Born charges with their ground state (13 atoms, 81 k-points, further k-points of its own for the field's response): 41 s on 16 vCPUs (AMD EPYC).", "r²SCAN single point with band energies, 2 runs (13 atoms, 54 k-points, bands at 392 k-points): 23 s each on 16 vCPUs (AMD EPYC).", "Together these used 23 vCPU-minutes."]}}